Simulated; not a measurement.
{"formula": "Ba2CdAsP", "space_group": "Cmc2_1", "property": "electric field gradients and quadrupole couplings", "method": {"name": "r²SCAN+rVV10", "program": "dft", "known_error": "In our tests on 74 crystals, 83 quadrupole couplings of various elements lay typically 10% from the measured ones, and within 25% four times in five, though small ones can be far off."}, "notes": ["The gradients are for atoms at rest. Vzz is the tensor's principal value of largest size. A coupling is the size of eQVzz/h, for the isotope's tabulated quadrupole moment Q (Stone, IAEA, INDC(NDS)-0833, 2021). A site's number counts its element's sites in the structure's order."], "caution": "Some of these results are doubtful; see the notes after them.", "structure": {"cell": {"a": 4.523, "b": 17.112, "c": 8.079}, "sites": [["Ba", "4a", 0, 0.0414, 0], ["Ba", "4a", 0, 0.2073, 0.3437], ["Cd", "4a", 0, 0.4043, 0.149], ["As", "4a", 0, 0.4391, 0.8019], ["P", "4a", 0, 0.1701, 0.7258]], "relaxed_in": "r²SCAN+rVV10", "starting_structure": "a calculated one, made by putting other elements into a structure from the Materials Project or the Crystallography Open Database and relaxing it with the learned potential PET-OMat"}, "values": {"sites": {"Ba1": {"Vzz_1e21_V_per_m2": 7.41, "asymmetry": 0.52, "isotope": "137Ba", "quadrupole_coupling_size_MHz": 42.3, "highest_NQR_line_MHz": 22.1}, "Ba2": {"Vzz_1e21_V_per_m2": 9.99, "asymmetry": 0.4, "isotope": "137Ba", "quadrupole_coupling_size_MHz": 57.0, "highest_NQR_line_MHz": 29.3}, "Cd": {"Vzz_1e21_V_per_m2": -6.38, "asymmetry": 0.71}, "As": {"Vzz_1e21_V_per_m2": 14.6, "asymmetry": 0.96, "Vzz_axis": "at 29° to its shortest bond (to Cd)", "isotope": "75As", "quadrupole_coupling_size_MHz": 110, "highest_NQR_line_MHz": 62.6}, "P": {"Vzz_1e21_V_per_m2": -5.42, "asymmetry": 0.75}}}, "ground_state": {"method": "r²SCAN+rVV10", "program": "dft", "energy_above_hull_meV_per_atom": 0, "magnetic_order": "none"}, "notes_on_the_results": {"notes": ["By Löwdin's projections, As's p orbital along the axis of Vzz holds 1.31 electrons, and the two across it 1.40 each on average. These counts move charge from anions to cations, so they compare only between sites with like neighbours, and to about 0.03 electron. In our tests an imbalance of under 0.2 electron followed the gradient poorly.", "Where the asymmetry is near 1, Vzz's sign and axis say little.", "The remaining notes are on the crystal's structure and ground state.", "At its size, the gap in r²SCAN+rVV10 is typically 20 to 40% too narrow, by our tests, and can be under half the real one."]}, "run_times": {"this_property": ["r²SCAN+rVV10 single point with electric field gradients (10 atoms, 144 k-points): 64 s on 4 vCPUs (Intel Xeon).", "r²SCAN+rVV10 single point (10 atoms, 144 k-points): 89 s on 4 vCPUs (Intel Xeon).", "Together these used 10 vCPU-minutes."]}}